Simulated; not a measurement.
{"formula": "RhInSb", "space_group": "F-43m", "property": "plasma frequency and Fermi velocity", "method": {"name": "r²SCAN", "program": "The DFT code and BoltzTraP2 26.3.1", "known_error": "In our tests on 28 metals, its plasma frequencies missed the measured ones by 13% in the median and were mostly too high, most of all in the magnets Fe and FeSn, at 1.7 and 2.6 times the measured."}, "notes": ["BoltzTraP2 interpolated the bands from 120 irreducible k-points. The sums over the Fermi surface are at 300 K, without spin–orbit coupling. The plasma frequency is Drude's, unscreened. All electrons are taken to have one mean free path λ, which isn't calculated. Correlations that make electrons heavier are left out."], "values": {"plasma_frequency_eV": 5.88, "rms_fermi_velocity_1e5_m_per_s": 8.26, "resistivity_times_mean_free_path_1e-16_ohm_m2": 12.3}, "structure": {"cell": {"a": 6.349}, "sites": [["Rh", "4a", 0, 0, 0], ["In", "4c", 0.25, 0.25, 0.25], ["Sb", "4d", 0.75, 0.75, 0.75]], "relaxed_in": "r²SCAN", "starting_structure": "a calculated one, made by putting other elements into a structure from the Materials Project or the Crystallography Open Database and relaxing it with the learned potential PET-OMat"}, "ground_state": {"method": "r²SCAN", "program": "dft", "energy_above_hull_meV_per_atom": 46, "magnetic_order": "none"}, "notes_on_the_results": {"notes": ["On their own k-mesh, these sums have 0.41 states per eV and atom at the Fermi level."]}, "run_times": {"this_property": ["r²SCAN single point with band energies, 3 runs (3 atoms, 9×9×9 k-mesh): from 7 s (bands at 120 k-points) to 16 s (bands at 320 k-points) on 4 vCPUs (AMD EPYC), summing to 31 s.", "BoltzTraP2, band interpolation and Boltzmann transport, 2 runs (3 atoms, 4 bands): 12 s (56 irreducible k-points) and 12 s (120 irreducible k-points) on 4 vCPUs (AMD EPYC).", "Together these used 3.7 vCPU-minutes."]}}